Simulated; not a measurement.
{"series": "Al(CH3CH(CH2)CH3)2I* (CH3CH(CH2)CH3 is isobutyl, C4H9), on the clean faces of conductors", "what_changes": "the face", "about": "These values are gathered from the members' own records, and the series may have further members that aren't given here. A pair of members is compared in the methods that have both. The methods disagree on it if two put it in opposite orders, each by more than any stated margin, and it's otherwise too close to tell if one is within that margin. Signs are counted likewise. A percentage is null where the mean size is within the margin. Agreement between methods doesn't show that they're right.", "quantities": [{"quantity": "the energy of Al(CH3CH(CH2)CH3)2I(g) → Al(CH3CH(CH2)CH3)2I*, in eV", "methods_and_checks": ["Plane-wave PAW DFT. rev-vdW-DF2 made the structures and vibrations, from starts that learned potentials proposed, and r²SCAN+rVV10, optB88-vdW and RPBE are single points on those structures. optB88-vdW is close kin to rev-vdW-DF2, so their agreement shows little, and RPBE has no dispersion, so it binds large fragments too weakly. A star marks what is adsorbed. Each fragment is alone in its cell on a clean face, where a film that grows is crowded and rough. Energies are electronic, with no zero-point energy unless they say so. Against 9 binding energies of H, O and small molecules on Ru, Rh and Ir, derived from measurements, the mean absolute error was 0.33 eV (29% of the mean size) in rev-vdW-DF2, 0.49 (43%) in r²SCAN+rVV10, 0.33 (29%) in optB88-vdW and 0.29 (25%) in RPBE. In rev-vdW-DF2, all of them were too strong. RPBE's error is mostly that of NH₃ and two alkanes, which it binds too weakly or not at all. In rev-vdW-DF2, 7 differences between them of over 0.2 eV (0.61 on average) were 25% off, and 100% had the right sign. So rev-vdW-DF2 missed our pass mark (0.2 eV and 25%, with differences under 50% off and 85% right in sign). Trends between faces are barely tested. No measured case had a halogen, a precursor or a large ligand, or was on Mo or a compound. In all 26 whole reactions that were checked against tabulated enthalpies (of metal halides, carbonyls and RuO₄), all four methods put the way from the gaseous precursor to the film too far uphill, by a mean 1.6 to 1.9 eV a molecule (47% to 57% of the mean size). Their spread doesn't show this error, and how it's shared among the steps is unknown."], "members": [{"member": "Al₃Sc(111)", "note": "In DFT 2 of its 4 starts didn't stay whole, and the lowest of those became Al(CH3CH(CH2)CH3)2* + I*, so this minimum may be a high and short-lived one, whose energy is no guide to how strongly the face binds it.", "rev-vdW-DF2": -2.07, "r²SCAN+rVV10": -2.12, "optB88-vdW": -2.12, "RPBE": -0.34}, {"member": "Al₃Ta(110)", "note": "In DFT 3 of its 4 starts didn't stay whole, and the lowest of those became Al(CH3CH(CH2)CH3)I* + CH3CH(CH2)CH3*, so this minimum may be a high and short-lived one, whose energy is no guide to how strongly the face binds it.", "rev-vdW-DF2": -1.7, "r²SCAN+rVV10": -1.84, "optB88-vdW": -1.72, "RPBE": -0.23}, {"member": "Al₃Ti(110)", "note": "In DFT 3 of its 4 starts didn't stay whole, and the lowest of those became Al(CH3CH(CH2)CH3)I* + CH3CH(CH2)CH3*, so this minimum may be a high and short-lived one, whose energy is no guide to how strongly the face binds it.", "rev-vdW-DF2": -1.48, "r²SCAN+rVV10": -1.59, "optB88-vdW": -1.5, "RPBE": -0.03}, {"member": "D0₂₃-ZrAl₃(110)", "note": "In DFT 3 of its 4 starts didn't stay whole, and the lowest of those became Al(CH3CH(CH2)CH3)I* + CH3CH(CH2)CH3*, so this minimum may be a high and short-lived one, whose energy is no guide to how strongly the face binds it.", "rev-vdW-DF2": -1.64, "r²SCAN+rVV10": -1.76, "optB88-vdW": -1.66, "RPBE": -0.24}, {"member": "γ-TiAl(110)", "note": "In DFT 2 of its 4 starts didn't stay whole, and the lowest of those became Al(CH3CH(CH2)CH3)I* + CH3CH(CH2)CH3*, so this minimum may be a high and short-lived one, whose energy is no guide to how strongly the face binds it.", "rev-vdW-DF2": -1.55, "r²SCAN+rVV10": -1.68, "optB88-vdW": -1.58, "RPBE": -0.07}, {"member": "η₂-CuAl(001)", "rev-vdW-DF2": -1.97, "r²SCAN+rVV10": -2.15, "optB88-vdW": -2.09, "RPBE": -0.4}, {"member": "θ-CuAl₂(001)", "rev-vdW-DF2": -1.7, "r²SCAN+rVV10": -1.72, "optB88-vdW": -1.83, "RPBE": -0.23}, {"member": "θ-CuAl₂(101)", "note": "In DFT 1 of its 4 starts didn't stay whole, and the lowest of those became Al(CH3CH(CH2)CH3)2* + I*, so this minimum may be a high and short-lived one, whose energy is no guide to how strongly the face binds it.", "rev-vdW-DF2": -1.48, "r²SCAN+rVV10": -1.7, "optB88-vdW": -1.6, "RPBE": -0.2}], "agreement": {"margin": 0.05, "all methods but RPBE": {"on_each_member's_sign": {"agree": 8, "disagree": 0}, "on_each_pair's_order": {"agree": 21, "disagree": 1, "too_close_to_tell": 6}}, "all methods": {"on_each_member's_sign": {"agree": 7, "disagree": 0, "too_close_to_tell": 1}, "on_each_pair's_order": {"agree": 17, "disagree": 3, "too_close_to_tell": 8}}, "r²SCAN+rVV10 against rev-vdW-DF2": {"on_each_member's_sign": {"agree": 8, "disagree": 0}, "on_each_pair's_order": {"agree": 21, "disagree": 0, "too_close_to_tell": 7}, "mean_difference": -0.121, "mean_absolute_difference_as_percent_of_the_mean_size": 7.1, "mean_absolute_difference_in_changes_between_members_as_percent_of_their_mean_size": 30.3}, "optB88-vdW against rev-vdW-DF2": {"on_each_member's_sign": {"agree": 8, "disagree": 0}, "on_each_pair's_order": {"agree": 24, "disagree": 0, "too_close_to_tell": 4}, "mean_difference": -0.0638, "mean_absolute_difference_as_percent_of_the_mean_size": 3.8, "mean_absolute_difference_in_changes_between_members_as_percent_of_their_mean_size": 22.4}, "RPBE against rev-vdW-DF2": {"on_each_member's_sign": {"agree": 7, "disagree": 0, "too_close_to_tell": 1}, "on_each_pair's_order": {"agree": 18, "disagree": 2, "too_close_to_tell": 8}, "mean_difference": 1.48, "mean_absolute_difference_as_percent_of_the_mean_size": 87.2, "mean_absolute_difference_in_changes_between_members_as_percent_of_their_mean_size": 57.7}}}]}